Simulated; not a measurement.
{"series": "on α-cristobalite SiO₂(101) with 4.9 single silanols per nm²: SiCl₃L binds at O–H and loses L as HL", "what_changes": "the ligand L", "about": "These values are gathered from the members' own records, and the series may have further members that aren't given here. A pair of members is compared in the methods that have both. The methods disagree on it if two put it in opposite orders, each by more than any stated margin, and it's otherwise too close to tell if one is within that margin. Signs are counted likewise. A percentage is null where the mean size is within the margin. Agreement between methods doesn't show that they're right.", "quantities": [{"quantity": "the barrier from the lowest earlier minimum on the surface to the saddle, in eV", "methods_and_checks": ["Plane-wave PAW DFT on slabs in VASP 6.6.1, with no zero-point terms. A learned potential proposed the structures, r²SCAN+rVV10 converged them, and any other method is a single point on those. This sort of step missed our check against measurements. Against 4 measured apparent activation energies, of silanes with silica's OH and of water with Al–CH₃, with zero-point terms added, r²SCAN+rVV10 was off by 0.27 eV on average (31% of their mean size), and too low in 2. On the same structures the error was 0.26 eV (30%) in HSE06-D3(BJ), 0.28 eV (33%) in rev-vdW-DF2, 0.48 eV (56%) in RPBE. Of 5 differences over 0.3 eV between those cases, r²SCAN+rVV10 had the right sign in 3, and was off by 0.45 eV (55%) on average. One reference was measured in supercritical CO₂, and one is our slope through two measured rates. No barrier of a metal precursor, or on a nitride, was checked. As a rough test of energies, one molecule's ligand exchanges in r²SCAN+rVV10 released this share of a whole cycle's measured heat, which includes the film's condensation: 72% for Al₂O₃. These checks, and any counts of repeated searches, are from calculations in our DFT code, another code. On our DFT code's structures for 81 cases, VASP's barriers and energies differed from that code's by a mean 0.016 eV in r²SCAN+rVV10 (1.4% of their mean size), by 0.009 eV or less in HSE06-D3(BJ) and RPBE (under 1%), and by 0.031 eV in rev-vdW-DF2 (3%). In the 38 quickest of 64 cases that were repeated whole, r²SCAN+rVV10's values differed by a median 0.013 eV (1%). But three of those searches ended with another path or site, and had values up to fourfold, or 1.5 eV, apart. RPBE has no dispersion term, so can put a state that dispersion binds, as it does a large adsorbed molecule, far too high. The methods' agreement is therefore also counted without it. A value “on a cluster” is a hybrid's on the slab, corrected to the named method on a cluster that is cut from it, and so isn't independent of that hybrid's."], "members": [{"member": "H", "r²SCAN+rVV10": 1.45, "CCSD(T) on a cluster": 1.67, "HSE06-D3(BJ)": 1.53, "rev-vdW-DF2": 1.45, "RPBE": 1.52, "ωB97M-V on a cluster": 1.6}, {"member": "SiCl₃", "note": "Its own record lists a doubt.", "r²SCAN+rVV10": 1.57, "CCSD(T) on a cluster": 1.64, "HSE06-D3(BJ)": 1.51, "rev-vdW-DF2": 1.47, "RPBE": 1.58, "ωB97M-V on a cluster": 1.49}], "agreement": {"margin": 0.03, "all methods but CCSD(T) on a cluster and RPBE and ωB97M-V on a cluster": {"on_each_member's_sign": {"agree": 2, "disagree": 0}, "on_each_pair's_order": {"agree": 0, "disagree": 0, "too_close_to_tell": 1}}, "all methods": {"on_each_member's_sign": {"agree": 2, "disagree": 0}, "on_each_pair's_order": {"agree": 0, "disagree": 1}}, "HSE06-D3(BJ) against r²SCAN+rVV10": {"on_each_member's_sign": {"agree": 2, "disagree": 0}, "on_each_pair's_order": {"agree": 0, "disagree": 0, "too_close_to_tell": 1}, "mean_difference": 0.01, "mean_absolute_difference_as_percent_of_the_mean_size": 4.6, "mean_absolute_difference_in_changes_between_members_as_percent_of_their_mean_size": 116.7}, "rev-vdW-DF2 against r²SCAN+rVV10": {"on_each_member's_sign": {"agree": 2, "disagree": 0}, "on_each_pair's_order": {"agree": 0, "disagree": 0, "too_close_to_tell": 1}, "mean_difference": -0.05, "mean_absolute_difference_as_percent_of_the_mean_size": 3.3, "mean_absolute_difference_in_changes_between_members_as_percent_of_their_mean_size": 83.3}, "CCSD(T) on a cluster against r²SCAN+rVV10": {"on_each_member's_sign": {"agree": 2, "disagree": 0}, "on_each_pair's_order": {"agree": 0, "disagree": 0, "too_close_to_tell": 1}, "mean_difference": 0.145, "mean_absolute_difference_as_percent_of_the_mean_size": 9.6, "mean_absolute_difference_in_changes_between_members_as_percent_of_their_mean_size": 125.0}, "RPBE against r²SCAN+rVV10": {"on_each_member's_sign": {"agree": 2, "disagree": 0}, "on_each_pair's_order": {"agree": 1, "disagree": 0}, "mean_difference": 0.04, "mean_absolute_difference_as_percent_of_the_mean_size": 2.6, "mean_absolute_difference_in_changes_between_members_as_percent_of_their_mean_size": 50.0}, "ωB97M-V on a cluster against r²SCAN+rVV10": {"on_each_member's_sign": {"agree": 2, "disagree": 0}, "on_each_pair's_order": {"agree": 0, "disagree": 1}, "mean_difference": 0.035, "mean_absolute_difference_as_percent_of_the_mean_size": 7.6, "mean_absolute_difference_in_changes_between_members_as_percent_of_their_mean_size": 191.7}}}, {"quantity": "the largest rise on the whole way from the reactants to the products, any desorption included, in eV", "methods_and_checks": ["Plane-wave PAW DFT on slabs in VASP 6.6.1, with no zero-point terms. A learned potential proposed the structures, r²SCAN+rVV10 converged them, and any other method is a single point on those. This sort of step missed our check against measurements. Against 4 measured apparent activation energies, of silanes with silica's OH and of water with Al–CH₃, with zero-point terms added, r²SCAN+rVV10 was off by 0.27 eV on average (31% of their mean size), and too low in 2. On the same structures the error was 0.26 eV (30%) in HSE06-D3(BJ), 0.28 eV (33%) in rev-vdW-DF2, 0.48 eV (56%) in RPBE. Of 5 differences over 0.3 eV between those cases, r²SCAN+rVV10 had the right sign in 3, and was off by 0.45 eV (55%) on average. One reference was measured in supercritical CO₂, and one is our slope through two measured rates. No barrier of a metal precursor, or on a nitride, was checked. As a rough test of energies, one molecule's ligand exchanges in r²SCAN+rVV10 released this share of a whole cycle's measured heat, which includes the film's condensation: 72% for Al₂O₃. These checks, and any counts of repeated searches, are from calculations in our DFT code, another code. On our DFT code's structures for 81 cases, VASP's barriers and energies differed from that code's by a mean 0.016 eV in r²SCAN+rVV10 (1.4% of their mean size), by 0.009 eV or less in HSE06-D3(BJ) and RPBE (under 1%), and by 0.031 eV in rev-vdW-DF2 (3%). In the 38 quickest of 64 cases that were repeated whole, r²SCAN+rVV10's values differed by a median 0.013 eV (1%). But three of those searches ended with another path or site, and had values up to fourfold, or 1.5 eV, apart. RPBE has no dispersion term, so can put a state that dispersion binds, as it does a large adsorbed molecule, far too high. The methods' agreement is therefore also counted without it. A value “on a cluster” is a hybrid's on the slab, corrected to the named method on a cluster that is cut from it, and so isn't independent of that hybrid's."], "members": [{"member": "H", "r²SCAN+rVV10": 1.45, "CCSD(T) on a cluster": 1.67, "HSE06-D3(BJ)": 1.53, "rev-vdW-DF2": 1.45, "RPBE": 1.72, "ωB97M-V on a cluster": 1.6}, {"member": "SiCl₃", "note": "Its own record lists a doubt.", "r²SCAN+rVV10": 1.57, "CCSD(T) on a cluster": 1.64, "HSE06-D3(BJ)": 1.51, "rev-vdW-DF2": 1.47, "RPBE": 2.09, "ωB97M-V on a cluster": 1.49}], "agreement": {"margin": 0.03, "all methods but CCSD(T) on a cluster and RPBE and ωB97M-V on a cluster": {"on_each_member's_sign": {"agree": 2, "disagree": 0}, "on_each_pair's_order": {"agree": 0, "disagree": 0, "too_close_to_tell": 1}}, "all methods": {"on_each_member's_sign": {"agree": 2, "disagree": 0}, "on_each_pair's_order": {"agree": 0, "disagree": 1}}, "HSE06-D3(BJ) against r²SCAN+rVV10": {"on_each_member's_sign": {"agree": 2, "disagree": 0}, "on_each_pair's_order": {"agree": 0, "disagree": 0, "too_close_to_tell": 1}, "mean_difference": 0.01, "mean_absolute_difference_as_percent_of_the_mean_size": 4.6, "mean_absolute_difference_in_changes_between_members_as_percent_of_their_mean_size": 116.7}, "rev-vdW-DF2 against r²SCAN+rVV10": {"on_each_member's_sign": {"agree": 2, "disagree": 0}, "on_each_pair's_order": {"agree": 0, "disagree": 0, "too_close_to_tell": 1}, "mean_difference": -0.05, "mean_absolute_difference_as_percent_of_the_mean_size": 3.3, "mean_absolute_difference_in_changes_between_members_as_percent_of_their_mean_size": 83.3}, "CCSD(T) on a cluster against r²SCAN+rVV10": {"on_each_member's_sign": {"agree": 2, "disagree": 0}, "on_each_pair's_order": {"agree": 0, "disagree": 0, "too_close_to_tell": 1}, "mean_difference": 0.145, "mean_absolute_difference_as_percent_of_the_mean_size": 9.6, "mean_absolute_difference_in_changes_between_members_as_percent_of_their_mean_size": 125.0}, "RPBE against r²SCAN+rVV10": {"on_each_member's_sign": {"agree": 2, "disagree": 0}, "on_each_pair's_order": {"agree": 1, "disagree": 0}, "mean_difference": 0.395, "mean_absolute_difference_as_percent_of_the_mean_size": 26.2, "mean_absolute_difference_in_changes_between_members_as_percent_of_their_mean_size": 208.3}, "ωB97M-V on a cluster against r²SCAN+rVV10": {"on_each_member's_sign": {"agree": 2, "disagree": 0}, "on_each_pair's_order": {"agree": 0, "disagree": 1}, "mean_difference": 0.035, "mean_absolute_difference_as_percent_of_the_mean_size": 7.6, "mean_absolute_difference_in_changes_between_members_as_percent_of_their_mean_size": 191.7}}}, {"quantity": "the saddle's energy from the gas, in eV", "methods_and_checks": ["Plane-wave PAW DFT on slabs in VASP 6.6.1, with no zero-point terms. A learned potential proposed the structures, r²SCAN+rVV10 converged them, and any other method is a single point on those. This sort of step missed our check against measurements. Against 4 measured apparent activation energies, of silanes with silica's OH and of water with Al–CH₃, with zero-point terms added, r²SCAN+rVV10 was off by 0.27 eV on average (31% of their mean size), and too low in 2. On the same structures the error was 0.26 eV (30%) in HSE06-D3(BJ), 0.28 eV (33%) in rev-vdW-DF2, 0.48 eV (56%) in RPBE. Of 5 differences over 0.3 eV between those cases, r²SCAN+rVV10 had the right sign in 3, and was off by 0.45 eV (55%) on average. One reference was measured in supercritical CO₂, and one is our slope through two measured rates. No barrier of a metal precursor, or on a nitride, was checked. As a rough test of energies, one molecule's ligand exchanges in r²SCAN+rVV10 released this share of a whole cycle's measured heat, which includes the film's condensation: 72% for Al₂O₃. These checks, and any counts of repeated searches, are from calculations in our DFT code, another code. On our DFT code's structures for 81 cases, VASP's barriers and energies differed from that code's by a mean 0.016 eV in r²SCAN+rVV10 (1.4% of their mean size), by 0.009 eV or less in HSE06-D3(BJ) and RPBE (under 1%), and by 0.031 eV in rev-vdW-DF2 (3%). In the 38 quickest of 64 cases that were repeated whole, r²SCAN+rVV10's values differed by a median 0.013 eV (1%). But three of those searches ended with another path or site, and had values up to fourfold, or 1.5 eV, apart. RPBE has no dispersion term, so can put a state that dispersion binds, as it does a large adsorbed molecule, far too high. The methods' agreement is therefore also counted without it. A value “on a cluster” is a hybrid's on the slab, corrected to the named method on a cluster that is cut from it, and so isn't independent of that hybrid's."], "members": [{"member": "H", "r²SCAN+rVV10": 1.02, "CCSD(T) on a cluster": 1.16, "HSE06-D3(BJ)": 0.99, "rev-vdW-DF2": 1.04, "RPBE": 1.72, "ωB97M-V on a cluster": 1.09}, {"member": "SiCl₃", "note": "Its own record lists a doubt.", "r²SCAN+rVV10": 0.94, "CCSD(T) on a cluster": 0.97, "HSE06-D3(BJ)": 0.82, "rev-vdW-DF2": 0.93, "RPBE": 2.09, "ωB97M-V on a cluster": 0.81}], "agreement": {"margin": 0.03, "all methods but CCSD(T) on a cluster and RPBE and ωB97M-V on a cluster": {"on_each_member's_sign": {"agree": 2, "disagree": 0}, "on_each_pair's_order": {"agree": 1, "disagree": 0}}, "all methods": {"on_each_member's_sign": {"agree": 2, "disagree": 0}, "on_each_pair's_order": {"agree": 0, "disagree": 1}}, "HSE06-D3(BJ) against r²SCAN+rVV10": {"on_each_member's_sign": {"agree": 2, "disagree": 0}, "on_each_pair's_order": {"agree": 1, "disagree": 0}, "mean_difference": -0.075, "mean_absolute_difference_as_percent_of_the_mean_size": 7.7, "mean_absolute_difference_in_changes_between_members_as_percent_of_their_mean_size": 112.5}, "rev-vdW-DF2 against r²SCAN+rVV10": {"on_each_member's_sign": {"agree": 2, "disagree": 0}, "on_each_pair's_order": {"agree": 1, "disagree": 0}, "mean_difference": 0.005, "mean_absolute_difference_as_percent_of_the_mean_size": 1.5, "mean_absolute_difference_in_changes_between_members_as_percent_of_their_mean_size": 37.5}, "CCSD(T) on a cluster against r²SCAN+rVV10": {"on_each_member's_sign": {"agree": 2, "disagree": 0}, "on_each_pair's_order": {"agree": 1, "disagree": 0}, "mean_difference": 0.085, "mean_absolute_difference_as_percent_of_the_mean_size": 8.7, "mean_absolute_difference_in_changes_between_members_as_percent_of_their_mean_size": 137.5}, "RPBE against r²SCAN+rVV10": {"on_each_member's_sign": {"agree": 2, "disagree": 0}, "on_each_pair's_order": {"agree": 0, "disagree": 1}, "mean_difference": 0.925, "mean_absolute_difference_as_percent_of_the_mean_size": 94.4, "mean_absolute_difference_in_changes_between_members_as_percent_of_their_mean_size": 562.5}, "ωB97M-V on a cluster against r²SCAN+rVV10": {"on_each_member's_sign": {"agree": 2, "disagree": 0}, "on_each_pair's_order": {"agree": 1, "disagree": 0}, "mean_difference": -0.03, "mean_absolute_difference_as_percent_of_the_mean_size": 10.2, "mean_absolute_difference_in_changes_between_members_as_percent_of_their_mean_size": 250.0}}}, {"quantity": "the adsorption energy, in eV", "methods_and_checks": ["Plane-wave PAW DFT on slabs in VASP 6.6.1, with no zero-point terms. A learned potential proposed the structures, r²SCAN+rVV10 converged them, and any other method is a single point on those. This sort of step missed our check against measurements. Against 4 measured apparent activation energies, of silanes with silica's OH and of water with Al–CH₃, with zero-point terms added, r²SCAN+rVV10 was off by 0.27 eV on average (31% of their mean size), and too low in 2. On the same structures the error was 0.26 eV (30%) in HSE06-D3(BJ), 0.28 eV (33%) in rev-vdW-DF2, 0.48 eV (56%) in RPBE. Of 5 differences over 0.3 eV between those cases, r²SCAN+rVV10 had the right sign in 3, and was off by 0.45 eV (55%) on average. One reference was measured in supercritical CO₂, and one is our slope through two measured rates. No barrier of a metal precursor, or on a nitride, was checked. As a rough test of energies, one molecule's ligand exchanges in r²SCAN+rVV10 released this share of a whole cycle's measured heat, which includes the film's condensation: 72% for Al₂O₃. These checks, and any counts of repeated searches, are from calculations in our DFT code, another code. On our DFT code's structures for 81 cases, VASP's barriers and energies differed from that code's by a mean 0.016 eV in r²SCAN+rVV10 (1.4% of their mean size), by 0.009 eV or less in HSE06-D3(BJ) and RPBE (under 1%), and by 0.031 eV in rev-vdW-DF2 (3%). In the 38 quickest of 64 cases that were repeated whole, r²SCAN+rVV10's values differed by a median 0.013 eV (1%). But three of those searches ended with another path or site, and had values up to fourfold, or 1.5 eV, apart. RPBE has no dispersion term, so can put a state that dispersion binds, as it does a large adsorbed molecule, far too high. The methods' agreement is therefore also counted without it. A value “on a cluster” is a hybrid's on the slab, corrected to the named method on a cluster that is cut from it, and so isn't independent of that hybrid's."], "members": [{"member": "H", "r²SCAN+rVV10": -0.43, "CCSD(T) on a cluster": -0.5, "HSE06-D3(BJ)": -0.54, "rev-vdW-DF2": -0.4, "RPBE": 0.2, "ωB97M-V on a cluster": -0.51}, {"member": "SiCl₃", "note": "Its own record lists a doubt.", "r²SCAN+rVV10": -0.62, "CCSD(T) on a cluster": -0.67, "HSE06-D3(BJ)": -0.69, "rev-vdW-DF2": -0.54, "RPBE": 0.5, "ωB97M-V on a cluster": -0.68}], "agreement": {"margin": 0.03, "all methods but CCSD(T) on a cluster and RPBE and ωB97M-V on a cluster": {"on_each_member's_sign": {"agree": 2, "disagree": 0}, "on_each_pair's_order": {"agree": 1, "disagree": 0}}, "all methods": {"on_each_member's_sign": {"agree": 0, "disagree": 2}, "on_each_pair's_order": {"agree": 0, "disagree": 1}}, "HSE06-D3(BJ) against r²SCAN+rVV10": {"on_each_member's_sign": {"agree": 2, "disagree": 0}, "on_each_pair's_order": {"agree": 1, "disagree": 0}, "mean_difference": -0.09, "mean_absolute_difference_as_percent_of_the_mean_size": 17.1, "mean_absolute_difference_in_changes_between_members_as_percent_of_their_mean_size": 21.1}, "rev-vdW-DF2 against r²SCAN+rVV10": {"on_each_member's_sign": {"agree": 2, "disagree": 0}, "on_each_pair's_order": {"agree": 1, "disagree": 0}, "mean_difference": 0.055, "mean_absolute_difference_as_percent_of_the_mean_size": 10.5, "mean_absolute_difference_in_changes_between_members_as_percent_of_their_mean_size": 26.3}, "CCSD(T) on a cluster against r²SCAN+rVV10": {"on_each_member's_sign": {"agree": 2, "disagree": 0}, "on_each_pair's_order": {"agree": 1, "disagree": 0}, "mean_difference": -0.06, "mean_absolute_difference_as_percent_of_the_mean_size": 11.4, "mean_absolute_difference_in_changes_between_members_as_percent_of_their_mean_size": 10.5}, "RPBE against r²SCAN+rVV10": {"on_each_member's_sign": {"agree": 0, "disagree": 2}, "on_each_pair's_order": {"agree": 0, "disagree": 1}, "mean_difference": 0.875, "mean_absolute_difference_as_percent_of_the_mean_size": 166.7, "mean_absolute_difference_in_changes_between_members_as_percent_of_their_mean_size": 257.9}, "ωB97M-V on a cluster against r²SCAN+rVV10": {"on_each_member's_sign": {"agree": 2, "disagree": 0}, "on_each_pair's_order": {"agree": 1, "disagree": 0}, "mean_difference": -0.07, "mean_absolute_difference_as_percent_of_the_mean_size": 13.3, "mean_absolute_difference_in_changes_between_members_as_percent_of_their_mean_size": 10.5}}}, {"quantity": "the reaction energy, in eV", "methods_and_checks": ["Plane-wave PAW DFT on slabs in VASP 6.6.1, with no zero-point terms. A learned potential proposed the structures, r²SCAN+rVV10 converged them, and any other method is a single point on those. This sort of step missed our check against measurements. Against 4 measured apparent activation energies, of silanes with silica's OH and of water with Al–CH₃, with zero-point terms added, r²SCAN+rVV10 was off by 0.27 eV on average (31% of their mean size), and too low in 2. On the same structures the error was 0.26 eV (30%) in HSE06-D3(BJ), 0.28 eV (33%) in rev-vdW-DF2, 0.48 eV (56%) in RPBE. Of 5 differences over 0.3 eV between those cases, r²SCAN+rVV10 had the right sign in 3, and was off by 0.45 eV (55%) on average. One reference was measured in supercritical CO₂, and one is our slope through two measured rates. No barrier of a metal precursor, or on a nitride, was checked. As a rough test of energies, one molecule's ligand exchanges in r²SCAN+rVV10 released this share of a whole cycle's measured heat, which includes the film's condensation: 72% for Al₂O₃. These checks, and any counts of repeated searches, are from calculations in our DFT code, another code. On our DFT code's structures for 81 cases, VASP's barriers and energies differed from that code's by a mean 0.016 eV in r²SCAN+rVV10 (1.4% of their mean size), by 0.009 eV or less in HSE06-D3(BJ) and RPBE (under 1%), and by 0.031 eV in rev-vdW-DF2 (3%). In the 38 quickest of 64 cases that were repeated whole, r²SCAN+rVV10's values differed by a median 0.013 eV (1%). But three of those searches ended with another path or site, and had values up to fourfold, or 1.5 eV, apart. RPBE has no dispersion term, so can put a state that dispersion binds, as it does a large adsorbed molecule, far too high. The methods' agreement is therefore also counted without it. A value “on a cluster” is a hybrid's on the slab, corrected to the named method on a cluster that is cut from it, and so isn't independent of that hybrid's."], "members": [{"member": "H", "r²SCAN+rVV10": -1.27, "CCSD(T) on a cluster": -1.37, "HSE06-D3(BJ)": -1.25, "rev-vdW-DF2": -1.17, "RPBE": -0.69, "ωB97M-V on a cluster": -1.33}, {"member": "SiCl₃", "note": "Its own record lists a doubt.", "r²SCAN+rVV10": -1.47, "HSE06-D3(BJ)": -1.43, "rev-vdW-DF2": -1.28, "RPBE": -0.93}], "agreement": {"margin": 0.03, "all methods but CCSD(T) on a cluster and RPBE and ωB97M-V on a cluster": {"on_each_member's_sign": {"agree": 2, "disagree": 0}, "on_each_pair's_order": {"agree": 1, "disagree": 0}}, "all methods": {"on_each_member's_sign": {"agree": 2, "disagree": 0}, "on_each_pair's_order": {"agree": 1, "disagree": 0}}, "HSE06-D3(BJ) against r²SCAN+rVV10": {"on_each_member's_sign": {"agree": 2, "disagree": 0}, "on_each_pair's_order": {"agree": 1, "disagree": 0}, "mean_difference": 0.03, "mean_absolute_difference_as_percent_of_the_mean_size": 2.2, "mean_absolute_difference_in_changes_between_members_as_percent_of_their_mean_size": 10.0}, "rev-vdW-DF2 against r²SCAN+rVV10": {"on_each_member's_sign": {"agree": 2, "disagree": 0}, "on_each_pair's_order": {"agree": 1, "disagree": 0}, "mean_difference": 0.145, "mean_absolute_difference_as_percent_of_the_mean_size": 10.6, "mean_absolute_difference_in_changes_between_members_as_percent_of_their_mean_size": 45.0}, "RPBE against r²SCAN+rVV10": {"on_each_member's_sign": {"agree": 2, "disagree": 0}, "on_each_pair's_order": {"agree": 1, "disagree": 0}, "mean_difference": 0.56, "mean_absolute_difference_as_percent_of_the_mean_size": 40.9, "mean_absolute_difference_in_changes_between_members_as_percent_of_their_mean_size": 20.0}}}]}